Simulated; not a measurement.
{"formula": "CsBi3Se5", "space_group": "Pnma", "property": "the band gap in LAK, TASK, mTASK or HLE17, semilocal stand-ins for a hybrid", "method": {"name": "a meta-GGA made for gaps, starting from the crystal as relaxed in r²SCAN+rVV10", "program": "VASP 6.6.1", "settings": {"functional": "HLE17"}, "run_in": "HLE17", "in_general": "Each meta-GGA is self-consistent on the ground state's structure and magnetic order, without spin–orbit coupling. Against measured gaps, our mean signed errors for s–p semiconductors and for insulators over 4.5 eV were: TASK +0.1 and −0.5 eV, mTASK +0.4 and +0.5, LAK −0.2 and −2.4, HLE17 −0.3 and −1.7, and r²SCAN −0.6 and −2.5. All were low for oxides with empty d shells, and TASK averaged −0.7 in oxides and fluorides. VASP gives the levels, and our own scripts find the band edges. Any check in GPAW calls Libxc through a wrapper of our own for LAK and HLE17, and makes some of its PAW files afresh.", "caveats": ["HLE17's authors scaled its exchange and correlation empirically, partly to match semiconductors' measured band gaps, and this crystal may have been among those used."]}, "values": {"band_gap_in_HLE17_in_eV": 1.44, "excess_of_the_least_direct_gap_over_the_band_gap_in_HLE17_in_eV": 0.09}, "structure": {"cell": {"a": 22.584, "b": 4.148, "c": 12.421}, "sites": [["Cs", "4c", 0.2124, 0.25, 0.0108], ["Bi", "4c", 0.0252, 0.25, 0.1369], ["Bi", "4c", 0.1237, 0.25, 0.6968], ["Bi", "4c", 0.4254, 0.25, 0.9078], ["Se", "4c", 0.0623, 0.25, 0.9151], ["Se", "4c", 0.1558, 0.25, 0.4733], ["Se", "4c", 0.3004, 0.25, 0.2541], ["Se", "4c", 0.387, 0.25, 0.695], ["Se", "4c", 0.4805, 0.25, 0.1392]], "relaxed_in": "r²SCAN+rVV10", "starting_structure": "a measured one from the Crystallography Open Database"}, "notes_on_the_results": {"notes": ["Band gap in HLE17, by VASP, on the structure that r²SCAN+rVV10 gave: 1.44 eV, indirect, from a point near k = (0, 0.09, 0.01) to the zone-boundary point k = (0, 0, 0.5). At their nearest, the two edges' k-points lie 0.28 Å⁻¹ apart. The least direct gap is 1.53 eV, at a point near k = (0, 0, 0.46). Here k is in the reciprocal axes of the conventional cell.", "Band gap in r²SCAN+rVV10 itself, by our DFT code in the ground state: 1.25 eV, indirect, from a point near k = (0, 0.17, 0.24) to the zone-boundary point k = (0, 0, 0.5)."]}, "run_times": {"this_calculation": ["VASP, HLE17 ground state and band-edge search (36 atoms, 10 k-points): 2.6 h on 16 vCPUs (Intel Xeon)."]}}